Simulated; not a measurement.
{"pair": "Rb–Tc", "atomic_numbers": [37, 43], "series": ["Short-range repulsion between Rb and another atom", "Short-range repulsion between Tc and another atom"], "about": "The energy of two neutral atoms as they're pushed together, over that of the separate atoms in the same method. It sets how an ion scatters and slows in plasma etching, sputtering and implantation. Each value is that of the lowest electronic state found with the nuclei at rest. A real collision can be too fast to stay in that state, and can eject electrons, and in a solid the neighbours change the last few eV.", "method": "All-electron calculations in PySCF, spin-unrestricted, with scalar relativity (spin-free X2C), Gaussian nuclei, density fitting and no spin–orbit coupling. The basis is Dyall's uncontracted all-electron triple-zeta one, to which we added even-tempered diffuse functions, and d and f functions in its gaps. It has no counterpoise correction. Of the functionals, r²SCAN is the main one, and only ωB97M-V has a term for dispersion.", "search": "At each distance r²SCAN searched the spins and the numbers of filled σ, π, δ and φ orbitals, in the like double-zeta basis, with real orbitals and the symmetry C2v. It moved one electron at a time, tried the neighbouring distances' configurations and orbitals, and tried opposite spins on the two atoms. The other methods ranked up to twelve of its configurations within 2 eV of its lowest, in that basis. Its own lowest few and each of theirs were then run in the triple-zeta basis, where each method gives its lowest. They all start from r²SCAN's orbitals, so they can miss a state that it puts higher or lacks, as where Hartree–Fock would part the two spins further, or slide into another of the same symmetry. No solution's stability was tested, so one may be a saddle point, and too high. For each free atom, up to eight within 2 eV were run in every method. A d-block atom was also run from every high-spin filling of its s and d orbitals, and of their hybrids. Under about 100 eV, Hartree–Fock then made a like search of its own for the pair, and gives the lower of its two results. MP2 and CCSD(T) weren't run on that search's states. Since r²SCAN doesn't keep Tc's d⁵s², every method, with MP2 and CCSD(T), was also run under about 15 eV from the free atoms' Hartree–Fock orbitals, with Tc in that state and any spins opposed, and gives its lowest result.", "correlated_methods": "CCSD(T) is unrestricted MP2 in the triple-zeta basis, plus the difference between CCSD(T) and MP2 in the double-zeta one, without its highest empty orbitals. For the pair it's the lowest over the configurations that are lowest in r²SCAN, ωB97M-V or MP2. A run with an amplitude over 0.6 has broken down, and isn't counted, for the pair or for an atom. CCSD(T) also needs the same Hartree–Fock determinant in both bases. So under 100 eV it isn't given where a jump in the difference between their MP2 correlation energies suggests otherwise, as at about 0.2% of points. MP2 and CCSD(T) correlate the outer 34 of the 80 electrons, and are given only at distances where a gap still lies between those and the rest. In MP2 tests of four heavy pairs that freeze shallow shells, that raised the repulsion by up to 4% at 20 to 110 eV, and by up to 16% at a few eV.", "formulas": "ZBL, Kr–C and Molière aren't calculations of this pair. They're the general screened Coulomb formulas that simulators of sputtering and implantation use, with the last two on Firsov's screening length, as in SDTrimSP's manual (Mutzke et al., report IPP 2019-02).", "numerical_checks": "A sample of 89 pairs was searched again, about twice as widely. Atoms with open d shells are the hardest to search, and there is one such atom in 39 of those pairs, and two in 14. Of the sample's 1845 distances, the second search was over 0.05 eV lower at 5 (at worst by 0.08 eV, for Mg–La at 2.2 Å, or 4% of its energy of 2.11 eV), and the first at 4 (at worst by 0.12 eV, for Br–Zr at 2 Å, or 7.1% of its energy of -1.67 eV). At 24 test geometries of 12 pairs, a much finer grid, exact integrals on the same density, and dropping fewer nearly dependent functions each moved r²SCAN's repulsion by at most 0.004 eV, and at most 0.7%.", "lab_check": "This sort of pair hasn't been checked against measurements, which we have only for pairs of noble gases. Pairs of noble gases missed our check against 26 curves of 14 pairs, which were fitted to the scattering of fast beams between 1954 and 1974, and mostly come from one review (Leonas, Sov. Phys. Usp. 15, 266 (1973)). At the middles of those curves, from 0.4 to 78 eV, r²SCAN's closest approach is off by a mean 5.4% (the mark was 5%, the signed mean is +3.7% and the worst 13%), CCSD(T)'s by 5.4% and the ZBL formula's by 9.7%. In its changes between pairs, of a mean 0.61 Å, r²SCAN is off by 21% (the mark was a third), with the right sign in 219 of the 222 over 0.1 Å.", "doubts": ["Some of these results are doubtful; see the notes after them."], "free_atoms_in_r²SCAN": {"Rb": {"spin": 1, "highest_filled_level_eV": -2.49}, "Tc": {"spin": 5, "highest_filled_level_eV": -3.62}}, "energies_eV": [{"distance_Å": 0.3, "r²SCAN": 9773.2, "LDA": 9748.1, "PBE0": 9767.3, "ωB97M-V": 9773.2, "Hartree–Fock": 9788.7, "ZBL": 9919.4, "Kr–C": 9541.8, "Molière": 10073.8}, {"distance_Å": 0.35, "r²SCAN": 6556.0, "LDA": 6535.3, "PBE0": 6551.2, "ωB97M-V": 6556.0, "Hartree–Fock": 6568.3, "ZBL": 6657.7, "Kr–C": 6405.9, "Molière": 7067.7}, {"distance_Å": 0.4, "r²SCAN": 4635.8, "LDA": 4619.0, "PBE0": 4632.5, "ωB97M-V": 4636.4, "Hartree–Fock": 4648.1, "ZBL": 4624.2, "Kr–C": 4439.5, "Molière": 5115.0}, {"distance_Å": 0.45, "r²SCAN": 3320.2, "LDA": 3306.9, "PBE0": 3317.9, "ωB97M-V": 3320.4, "Hartree–Fock": 3331.2, "MP2": 3323.4, "CCSD(T)": 3325.3, "ZBL": 3301.2, "Kr–C": 3156.6, "Molière": 3784.7}, {"distance_Å": 0.5, "r²SCAN": 2367.2, "LDA": 2356.4, "PBE0": 2365.3, "ωB97M-V": 2367.2, "Hartree–Fock": 2375.0, "MP2": 2368.1, "CCSD(T)": 2369.8, "ZBL": 2409.9, "Kr–C": 2292.6, "Molière": 2846.5}, {"distance_Å": 0.6, "r²SCAN": 1299.7, "LDA": 1291.7, "PBE0": 1298.7, "ωB97M-V": 1299.9, "Hartree–Fock": 1306.6, "MP2": 1299.6, "CCSD(T)": 1301.2, "ZBL": 1353.1, "Kr–C": 1272.9, "Molière": 1666.6}, {"distance_Å": 0.7, "r²SCAN": 778.0, "LDA": 771.5, "PBE0": 777.4, "ωB97M-V": 778.2, "Hartree–Fock": 784.9, "MP2": 777.9, "CCSD(T)": 779.5, "ZBL": 800.7, "Kr–C": 745.0, "Molière": 1007.2}, {"distance_Å": 0.8, "r²SCAN": 486.4, "LDA": 480.8, "PBE0": 485.8, "ωB97M-V": 486.6, "Hartree–Fock": 493.4, "MP2": 486.3, "CCSD(T)": 487.9, "ZBL": 492.6, "Kr–C": 453.3, "Molière": 622.2}, {"distance_Å": 0.9, "r²SCAN": 307.5, "LDA": 302.6, "PBE0": 307.1, "ωB97M-V": 307.8, "Hartree–Fock": 315.0, "MP2": 307.1, "CCSD(T)": 309.0, "ZBL": 312.4, "Kr–C": 283.9, "Molière": 390.6}, {"distance_Å": 1.0, "r²SCAN": 195.2, "LDA": 190.9, "PBE0": 194.9, "ωB97M-V": 195.4, "Hartree–Fock": 202.6, "MP2": 194.4, "CCSD(T)": 196.4, "ZBL": 203.2, "Kr–C": 181.6, "Molière": 248.4}, {"distance_Å": 1.1, "r²SCAN": 124.6, "LDA": 120.9, "PBE0": 124.4, "ωB97M-V": 125.3, "Hartree–Fock": 132.0, "MP2": 124.1, "CCSD(T)": 126.0, "ZBL": 135.1, "Kr–C": 118.2, "Molière": 159.5}, {"distance_Å": 1.2, "r²SCAN": 80.45, "LDA": 77.2, "PBE0": 80.29, "ωB97M-V": 81.04, "Hartree–Fock": 87.29, "MP2": 79.92, "CCSD(T)": 81.65, "ZBL": 91.56, "Kr–C": 77.82, "Molière": 103.3}, {"distance_Å": 1.3, "r²SCAN": 52.72, "LDA": 49.79, "PBE0": 52.57, "ωB97M-V": 53.21, "Hartree–Fock": 59.16, "MP2": 52.17, "CCSD(T)": 53.77, "ZBL": 63.15, "Kr–C": 51.77, "Molière": 67.36}, {"distance_Å": 1.4, "r²SCAN": 34.8, "LDA": 32.25, "PBE0": 34.66, "ωB97M-V": 35.13, "Hartree–Fock": 40.64, "MP2": 34.36, "CCSD(T)": 35.8, "ZBL": 44.26, "Kr–C": 34.71, "Molière": 44.19}, {"distance_Å": 1.5, "r²SCAN": 22.81, "LDA": 20.48, "PBE0": 22.69, "ωB97M-V": 23.05, "Hartree–Fock": 28.37, "MP2": 22.42, "CCSD(T)": 23.7, "ZBL": 31.48, "Kr–C": 23.42, "Molière": 29.14}, {"distance_Å": 1.6, "r²SCAN": 14.88, "LDA": 12.54, "PBE0": 14.62, "ωB97M-V": 14.84, "Hartree–Fock": 19.96, "MP2": 14.38, "CCSD(T)": 15.52, "ZBL": 22.69, "Kr–C": 15.88, "Molière": 19.3}, {"distance_Å": 1.8, "r²SCAN": 6.104, "LDA": 4.055, "PBE0": 5.888, "ωB97M-V": 5.97, "Hartree–Fock": 10.56, "MP2": 6.067, "CCSD(T)": 6.656, "ZBL": 12.22, "Kr–C": 7.402, "Molière": 8.562}, {"distance_Å": 2.0, "r²SCAN": 2.683, "LDA": 0.839, "PBE0": 2.461, "ωB97M-V": 2.423, "Hartree–Fock": 6.091, "MP2": 2.818, "CCSD(T)": 3.102, "ZBL": 6.841, "Kr–C": 3.496, "Molière": 3.846}, {"distance_Å": 2.2, "r²SCAN": 1.171, "LDA": -0.098, "PBE0": 1.147, "ωB97M-V": 1.178, "Hartree–Fock": 3.763, "MP2": 1.507, "CCSD(T)": 1.66, "ZBL": 3.951, "Kr–C": 1.669, "Molière": 1.745}, {"distance_Å": 2.4, "r²SCAN": 0.354, "LDA": -0.648, "PBE0": 0.296, "ωB97M-V": 0.324, "Hartree–Fock": 2.479, "MP2": 0.8, "CCSD(T)": 0.684, "ZBL": 2.337, "Kr–C": 0.803, "Molière": 0.798}, {"distance_Å": 2.6, "r²SCAN": -0.183, "LDA": -0.978, "PBE0": -0.242, "ωB97M-V": -0.241, "Hartree–Fock": 1.726, "MP2": 0.232, "CCSD(T)": 0.096, "ZBL": 1.408, "Kr–C": 0.389, "Molière": 0.368}, {"distance_Å": 2.8, "r²SCAN": -0.539, "LDA": -1.209, "PBE0": -0.591, "ωB97M-V": -0.593, "Hartree–Fock": 1.26, "MP2": -0.114, "CCSD(T)": -0.26, "ZBL": 0.86, "Kr–C": 0.19, "Molière": 0.17}], "closest_approach": {"about": "The turning point of a head-on collision with that energy in the centre-of-mass frame, by interpolating each method's energies.", "values": [{"energy_eV": 1, "distance_Å": {"r²SCAN": 2.234, "LDA": 1.98, "PBE0": 2.229, "ωB97M-V": 2.236, "MP2": 2.338, "CCSD(T)": 2.325, "ZBL": 2.738, "Kr–C": 2.34, "Molière": 2.342}, "formulas'_errors_in_%_of_r²SCAN's_distance": {"ZBL": 22.6, "Kr–C": 4.8, "Molière": 4.9}, "of_the_methods_but_Hartree–Fock": {"spread_in_%_of_r²SCAN's_distance": 16.0, "against_ZBL": "all stop the atoms closer together"}}, {"energy_eV": 3, "distance_Å": {"r²SCAN": 1.972, "LDA": 1.846, "PBE0": 1.952, "ωB97M-V": 1.949, "Hartree–Fock": 2.305, "MP2": 1.982, "CCSD(T)": 2.01, "ZBL": 2.304, "Kr–C": 2.041, "Molière": 2.063}, "formulas'_errors_in_%_of_r²SCAN's_distance": {"ZBL": 16.8, "Kr–C": 3.5, "Molière": 4.6}, "of_the_methods_but_Hartree–Fock": {"spread_in_%_of_r²SCAN's_distance": 8.3, "against_ZBL": "all stop the atoms closer together"}}, {"energy_eV": 10, "distance_Å": {"r²SCAN": 1.689, "LDA": 1.643, "PBE0": 1.683, "ωB97M-V": 1.687, "Hartree–Fock": 1.819, "MP2": 1.682, "CCSD(T)": 1.702, "ZBL": 1.868, "Kr–C": 1.721, "Molière": 1.762}, "formulas'_errors_in_%_of_r²SCAN's_distance": {"ZBL": 10.6, "Kr–C": 1.9, "Molière": 4.3}, "of_the_methods_but_Hartree–Fock": {"spread_in_%_of_r²SCAN's_distance": 3.5, "against_ZBL": "all stop the atoms closer together"}}, {"energy_eV": 30, "distance_Å": {"r²SCAN": 1.435, "LDA": 1.416, "PBE0": 1.434, "ωB97M-V": 1.438, "Hartree–Fock": 1.484, "MP2": 1.432, "CCSD(T)": 1.443, "ZBL": 1.514, "Kr–C": 1.437, "Molière": 1.493}, "formulas'_errors_in_%_of_r²SCAN's_distance": {"ZBL": 5.5, "Kr–C": 0.1, "Molière": 4.0}, "of_the_methods_but_Hartree–Fock": {"spread_in_%_of_r²SCAN's_distance": 1.9, "against_ZBL": "all stop the atoms closer together"}}, {"energy_eV": 100, "distance_Å": {"r²SCAN": 1.15, "LDA": 1.142, "PBE0": 1.15, "ωB97M-V": 1.151, "Hartree–Fock": 1.167, "MP2": 1.149, "CCSD(T)": 1.153, "ZBL": 1.177, "Kr–C": 1.14, "Molière": 1.208}, "formulas'_errors_in_%_of_r²SCAN's_distance": {"ZBL": 2.4, "Kr–C": -0.9, "Molière": 5.0}, "of_the_methods_but_Hartree–Fock": {"spread_in_%_of_r²SCAN's_distance": 0.9, "against_ZBL": "all stop the atoms closer together"}}, {"energy_eV": 300, "distance_Å": {"r²SCAN": 0.905, "LDA": 0.902, "PBE0": 0.905, "ωB97M-V": 0.906, "Hartree–Fock": 0.911, "MP2": 0.905, "CCSD(T)": 0.907, "ZBL": 0.909, "Kr–C": 0.888, "Molière": 0.958}, "formulas'_errors_in_%_of_r²SCAN's_distance": {"ZBL": 0.4, "Kr–C": -1.9, "Molière": 5.8}, "of_the_methods_but_Hartree–Fock": {"spread_in_%_of_r²SCAN's_distance": 0.5, "against_ZBL": "all stop the atoms closer together"}}, {"energy_eV": 1000, "distance_Å": {"r²SCAN": 0.65, "LDA": 0.648, "PBE0": 0.649, "ωB97M-V": 0.65, "Hartree–Fock": 0.651, "MP2": 0.65, "CCSD(T)": 0.65, "ZBL": 0.657, "Kr–C": 0.644, "Molière": 0.701}, "formulas'_errors_in_%_of_r²SCAN's_distance": {"ZBL": 1.1, "Kr–C": -0.9, "Molière": 8.0}, "of_the_methods_but_Hartree–Fock": {"spread_in_%_of_r²SCAN's_distance": 0.3, "against_ZBL": "all stop the atoms closer together"}}, {"energy_eV": 3000, "distance_Å": {"r²SCAN": 0.4649, "LDA": 0.4643, "PBE0": 0.4648, "ωB97M-V": 0.4649, "Hartree–Fock": 0.4654, "MP2": 0.4646, "CCSD(T)": 0.4647, "ZBL": 0.4649, "Kr–C": 0.4578, "Molière": 0.4906}, "formulas'_errors_in_%_of_r²SCAN's_distance": {"ZBL": 0.0, "Kr–C": -1.5, "Molière": 5.5}, "of_the_methods_but_Hartree–Fock": {"spread_in_%_of_r²SCAN's_distance": 0.1, "against_ZBL": "they disagree on the sign"}}]}, "momentum_transfer_cross_section": {"about": "The classical scattering integral of 1 − cos θ over the impact area, at that energy in the centre-of-mass frame, by our own quadrature. A calculated curve counts only where it's positive, so the pair's attraction is left out. The nuclear stopping is the energy that the moving atom loses to one at rest, integrated over the impact area, and so is that area times half its loss in a head-on collision. It's for the elements' mean masses, and leaves out electronic stopping.", "values": [{"energy_eV": 100, "area_Å²": {"r²SCAN": 4.77, "LDA": 4.71, "PBE0": 4.76, "ωB97M-V": 4.78, "MP2": 4.74, "CCSD(T)": 4.79, "ZBL": 5.06, "Kr–C": 4.7, "Molière": 5.21}, "formulas'_errors_in_%_of_r²SCAN's_area": {"ZBL": 6.2, "Kr–C": -1.3, "Molière": 9.3}, "nuclear_stopping": {"Rb on Tc": {"energy_in_the_laboratory_eV": 187, "eV_Å²": {"r²SCAN": 444.0, "ZBL": 472.0}}, "Tc on Rb": {"energy_in_the_laboratory_eV": 215, "eV_Å²": {"r²SCAN": 509.0, "ZBL": 540.0}}}}, {"energy_eV": 300, "area_Å²": {"r²SCAN": 3.04, "LDA": 3.02, "PBE0": 3.04, "ωB97M-V": 3.05, "MP2": 3.04, "CCSD(T)": 3.05, "ZBL": 3.09, "Kr–C": 2.94, "Molière": 3.38}, "formulas'_errors_in_%_of_r²SCAN's_area": {"ZBL": 1.7, "Kr–C": -3.3, "Molière": 11.1}, "nuclear_stopping": {"Rb on Tc": {"energy_in_the_laboratory_eV": 562, "eV_Å²": {"r²SCAN": 851.0, "ZBL": 865.0}}, "Tc on Rb": {"energy_in_the_laboratory_eV": 644, "eV_Å²": {"r²SCAN": 974.0, "ZBL": 991.0}}}}, {"energy_eV": 1000, "area_Å²": {"r²SCAN": 1.66, "LDA": 1.65, "PBE0": 1.66, "ωB97M-V": 1.66, "MP2": 1.66, "CCSD(T)": 1.66, "ZBL": 1.67, "Kr–C": 1.61, "Molière": 1.9}, "formulas'_errors_in_%_of_r²SCAN's_area": {"ZBL": 0.8, "Kr–C": -3.1, "Molière": 14.7}, "nuclear_stopping": {"Rb on Tc": {"energy_in_the_laboratory_eV": 1873, "eV_Å²": {"r²SCAN": 1550.0, "ZBL": 1560.0}}, "Tc on Rb": {"energy_in_the_laboratory_eV": 2146, "eV_Å²": {"r²SCAN": 1770.0, "ZBL": 1790.0}}}}, {"energy_eV": 3000, "area_Å²": {"r²SCAN": 0.862, "LDA": 0.86, "PBE0": 0.862, "ωB97M-V": 0.862, "MP2": 0.862, "CCSD(T)": 0.863, "ZBL": 0.875, "Kr–C": 0.846, "Molière": 0.994}, "formulas'_errors_in_%_of_r²SCAN's_area": {"ZBL": 1.4, "Kr–C": -1.9, "Molière": 15.2}, "nuclear_stopping": {"Rb on Tc": {"energy_in_the_laboratory_eV": 5619, "eV_Å²": {"r²SCAN": 2410.0, "ZBL": 2450.0}}, "Tc on Rb": {"energy_in_the_laboratory_eV": 6437, "eV_Å²": {"r²SCAN": 2760.0, "ZBL": 2800.0}}}}]}, "electronic_states": {"about": "In r²SCAN. The screening is the energy as a share of the bare nuclei's repulsion. The spin is the excess of electrons with one spin over those with the other, or 2S. Where S² is well over S(S + 1), the determinant mixes several spin states, and its spin needn't be the true ground state's. Other methods' spins are given where their lowest configuration's differs. A dipole is positive if the second atom's end is. The next configuration's energy is over the lowest's, and is given only where one that was run lies within 1 eV. It has to differ in its numbers of σ, π, δ or φ electrons, or of doubly filled orbitals.", "values": [{"distance_Å": 0.3, "screening": 0.128, "electrons": "30 σ, 36 π, 12 δ, 2 φ", "spin": 0, "S²": 1.0, "highest_filled_level_eV": -4.49, "dipole_D": -2.12, "spin_in_other_methods": {"LDA": 2, "PBE0": 2, "ωB97M-V": 2, "Hartree–Fock": 2}, "next_configuration_eV": 0.86, "starts_tried": 13}, {"distance_Å": 0.35, "screening": 0.1, "electrons": "30 σ, 36 π, 12 δ, 2 φ", "spin": 2, "S²": 2.0, "highest_filled_level_eV": -0.48, "dipole_D": -2.16, "next_configuration_eV": 0.34, "starts_tried": 19}, {"distance_Å": 0.4, "screening": 0.0809, "electrons": "31 σ, 36 π, 12 δ, 1 φ", "spin": 2, "S²": 2.0, "highest_filled_level_eV": -1.18, "dipole_D": 3.94, "next_configuration_eV": 0.73, "starts_tried": 17}, {"distance_Å": 0.45, "screening": 0.0652, "electrons": "32 σ, 36 π, 12 δ", "spin": 0, "S²": 0.0, "highest_filled_level_eV": -5.6, "dipole_D": -1.19, "starts_tried": 7}, {"distance_Å": 0.5, "screening": 0.0517, "electrons": "32 σ, 36 π, 12 δ", "spin": 0, "S²": 0.0, "highest_filled_level_eV": -6.32, "dipole_D": -1.0, "starts_tried": 6}, {"distance_Å": 0.6, "screening": 0.034, "electrons": "32 σ, 36 π, 12 δ", "spin": 0, "S²": 0.0, "highest_filled_level_eV": -5.87, "dipole_D": -1.02, "starts_tried": 5}, {"distance_Å": 0.7, "screening": 0.0238, "electrons": "32 σ, 36 π, 12 δ", "spin": 0, "S²": 0.0, "highest_filled_level_eV": -6.08, "dipole_D": -1.28, "starts_tried": 5}, {"distance_Å": 0.8, "screening": 0.017, "electrons": "32 σ, 36 π, 12 δ", "spin": 0, "S²": 0.0, "highest_filled_level_eV": -5.79, "dipole_D": -0.91, "starts_tried": 7}, {"distance_Å": 0.9, "screening": 0.0121, "electrons": "32 σ, 36 π, 12 δ", "spin": 0, "S²": 0.0, "highest_filled_level_eV": -5.82, "dipole_D": 0.18, "starts_tried": 9}, {"distance_Å": 1.0, "screening": 0.00852, "electrons": "32 σ, 36 π, 12 δ", "spin": 0, "S²": 0.0, "highest_filled_level_eV": -5.13, "dipole_D": 0.25, "next_configuration_eV": 0.04, "starts_tried": 11}, {"distance_Å": 1.1, "screening": 0.00598, "electrons": "34 σ, 34 π, 12 δ", "spin": 2, "S²": 2.01, "highest_filled_level_eV": -5.13, "dipole_D": -0.21, "next_configuration_eV": 0.66, "starts_tried": 15}, {"distance_Å": 1.2, "screening": 0.00421, "electrons": "34 σ, 34 π, 12 δ", "spin": 2, "S²": 2.01, "highest_filled_level_eV": -5.27, "dipole_D": 0.16, "starts_tried": 15}, {"distance_Å": 1.3, "screening": 0.00299, "electrons": "34 σ, 34 π, 12 δ", "spin": 2, "S²": 2.01, "highest_filled_level_eV": -4.32, "dipole_D": 0.15, "next_configuration_eV": 0.42, "starts_tried": 18}, {"distance_Å": 1.4, "screening": 0.00213, "electrons": "34 σ, 35 π, 11 δ", "spin": 2, "S²": 2.01, "highest_filled_level_eV": -3.97, "dipole_D": 0.21, "next_configuration_eV": 0.13, "starts_tried": 20}, {"distance_Å": 1.5, "screening": 0.00149, "electrons": "34 σ, 35 π, 11 δ", "spin": 2, "S²": 2.01, "highest_filled_level_eV": -3.76, "dipole_D": -0.21, "next_configuration_eV": 0.25, "starts_tried": 19}, {"distance_Å": 1.6, "screening": 0.00104, "electrons": "34 σ, 36 π, 10 δ", "spin": 0, "S²": 1.0, "highest_filled_level_eV": -4.01, "dipole_D": -0.56, "spin_in_other_methods": {"LDA": 2, "PBE0": 2, "ωB97M-V": 2, "Hartree–Fock": 2, "MP2": 2, "CCSD(T)": 2}, "next_configuration_eV": 0.04, "starts_tried": 17}, {"distance_Å": 1.8, "screening": 0.00048, "electrons": "34 σ, 36 π, 10 δ", "spin": 0, "S²": 1.0, "highest_filled_level_eV": -3.68, "dipole_D": -1.85, "spin_in_other_methods": {"LDA": 2, "PBE0": 2, "ωB97M-V": 2, "Hartree–Fock": 2, "MP2": 2, "CCSD(T)": 2}, "next_configuration_eV": 0.36, "starts_tried": 23}, {"distance_Å": 2.0, "screening": 0.000234, "electrons": "34 σ, 36 π, 10 δ", "spin": 2, "S²": 2.19, "highest_filled_level_eV": -3.15, "dipole_D": -3.6, "spin_in_other_methods": {"Hartree–Fock": 4}, "next_configuration_eV": 0.27, "starts_tried": 29}, {"distance_Å": 2.2, "screening": 0.000112, "electrons": "35 σ, 35 π, 10 δ", "spin": 4, "S²": 6.05, "highest_filled_level_eV": -3.22, "dipole_D": -6.0, "spin_in_other_methods": {"LDA": 2, "ωB97M-V": 2}, "next_configuration_eV": 0.03, "starts_tried": 23}, {"distance_Å": 2.4, "screening": 3.71e-05, "electrons": "35 σ, 35 π, 10 δ", "spin": 4, "S²": 6.11, "highest_filled_level_eV": -3.09, "dipole_D": -6.18, "next_configuration_eV": 0.15, "starts_tried": 21}, {"distance_Å": 2.6, "screening": -2.07e-05, "electrons": "35 σ, 35 π, 10 δ", "spin": 4, "S²": 6.14, "highest_filled_level_eV": -3.07, "dipole_D": -6.16, "next_configuration_eV": 0.32, "starts_tried": 27}, {"distance_Å": 2.8, "screening": -6.59e-05, "electrons": "35 σ, 35 π, 10 δ", "spin": 4, "S²": 6.16, "highest_filled_level_eV": -2.87, "dipole_D": -6.24, "next_configuration_eV": 0.21, "starts_tried": 22}]}, "convergence_with_the_basis": [{"distance_Å": 0.45, "r²SCAN_eV": {"double_zeta": 3338.8, "triple_zeta": 3320.2, "quadruple_zeta": 3317.5}, "triple_over_quadruple_in_%": 0.1}, {"distance_Å": 0.9, "r²SCAN_eV": {"double_zeta": 308.7, "triple_zeta": 307.5, "quadruple_zeta": 306.3}, "triple_over_quadruple_in_%": 0.4}, {"distance_Å": 1.4, "r²SCAN_eV": {"double_zeta": 35.31, "triple_zeta": 34.8, "quadruple_zeta": 34.64}, "triple_over_quadruple_in_%": 0.4}, {"distance_Å": 2.0, "r²SCAN_eV": {"double_zeta": 2.663, "triple_zeta": 2.683, "quadruple_zeta": 2.658}, "triple_over_quadruple_in_%": 0.9}], "against_VASP": {"about": "How close VASP's PAW files can come. These are other runs than those above: r²SCAN without spin and with Fermi smearing of 0.3 eV, for the pair and its atoms, so that both codes treat spin and occupations alike. The values are free energies. VASP had its PBE-made files, a cubic box of 11 Å and the stated cutoff. Its error is against PySCF with all electrons, and includes those of its frozen cores, its overlapping spheres, its cutoff and its box, and that of PySCF's basis. The box's reached 3.5% in tests with Cs, at 3 eV. VASP's error is given as a percentage only where the all-electron repulsion is over 3 eV. A null is a run that didn't converge or finish, as VASP's may not where its spheres overlap far.", "values": [{"distance_Å": 1.0, "all_electrons_eV": 192.4, "VASP_eV": {"Rb_pv and Tc at 400 eV": 76.45, "Rb_sv and Tc_pv at 400 eV": 183.2, "Rb_sv_GW and Tc_sv_GW at 900 eV": 190.1}, "error_in_%": {"Rb_pv and Tc at 400 eV": -60.3, "Rb_sv and Tc_pv at 400 eV": -4.8, "Rb_sv_GW and Tc_sv_GW at 900 eV": -1.2}}, {"distance_Å": 1.1, "all_electrons_eV": 122.1, "VASP_eV": {"Rb_pv and Tc at 400 eV": 49.86, "Rb_sv and Tc_pv at 400 eV": 125.7, "Rb_sv_GW and Tc_sv_GW at 900 eV": 129.0}, "error_in_%": {"Rb_pv and Tc at 400 eV": -59.2, "Rb_sv and Tc_pv at 400 eV": 3.0, "Rb_sv_GW and Tc_sv_GW at 900 eV": 5.6}}, {"distance_Å": 1.2, "all_electrons_eV": 78.03, "VASP_eV": {"Rb_pv and Tc at 400 eV": 32.58, "Rb_sv and Tc_pv at 400 eV": 85.64, "Rb_sv_GW and Tc_sv_GW at 900 eV": 84.51}, "error_in_%": {"Rb_pv and Tc at 400 eV": -58.2, "Rb_sv and Tc_pv at 400 eV": 9.8, "Rb_sv_GW and Tc_sv_GW at 900 eV": 8.3}}, {"distance_Å": 1.3, "all_electrons_eV": 50.21, "VASP_eV": {"Rb_pv and Tc at 400 eV": 21.59, "Rb_sv and Tc_pv at 400 eV": 57.17, "Rb_sv_GW and Tc_sv_GW at 900 eV": 54.15}, "error_in_%": {"Rb_pv and Tc at 400 eV": -57.0, "Rb_sv and Tc_pv at 400 eV": 13.9, "Rb_sv_GW and Tc_sv_GW at 900 eV": 7.9}}, {"distance_Å": 1.4, "all_electrons_eV": 32.17, "VASP_eV": {"Rb_pv and Tc at 400 eV": 14.6, "Rb_sv and Tc_pv at 400 eV": 37.08, "Rb_sv_GW and Tc_sv_GW at 900 eV": 33.94}, "error_in_%": {"Rb_pv and Tc at 400 eV": -54.6, "Rb_sv and Tc_pv at 400 eV": 15.2, "Rb_sv_GW and Tc_sv_GW at 900 eV": 5.5}}, {"distance_Å": 1.5, "all_electrons_eV": 20.28, "VASP_eV": {"Rb_pv and Tc at 400 eV": 10.02, "Rb_sv and Tc_pv at 400 eV": 23.28, "Rb_sv_GW and Tc_sv_GW at 900 eV": 20.78}, "error_in_%": {"Rb_pv and Tc at 400 eV": -50.6, "Rb_sv and Tc_pv at 400 eV": 14.8, "Rb_sv_GW and Tc_sv_GW at 900 eV": 2.5}}, {"distance_Å": 1.6, "all_electrons_eV": 12.4, "VASP_eV": {"Rb_pv and Tc at 400 eV": 6.837, "Rb_sv and Tc_pv at 400 eV": 14.11, "Rb_sv_GW and Tc_sv_GW at 900 eV": 12.43}, "error_in_%": {"Rb_pv and Tc at 400 eV": -44.9, "Rb_sv and Tc_pv at 400 eV": 13.8, "Rb_sv_GW and Tc_sv_GW at 900 eV": 0.3}}, {"distance_Å": 1.8, "all_electrons_eV": 3.867, "VASP_eV": {"Rb_pv and Tc at 400 eV": 2.787, "Rb_sv and Tc_pv at 400 eV": 4.471, "Rb_sv_GW and Tc_sv_GW at 900 eV": 3.897}, "error_in_%": {"Rb_pv and Tc at 400 eV": -27.9, "Rb_sv and Tc_pv at 400 eV": 15.6, "Rb_sv_GW and Tc_sv_GW at 900 eV": 0.8}}, {"distance_Å": 2.0, "all_electrons_eV": 0.483, "VASP_eV": {"Rb_pv and Tc at 400 eV": 0.651, "Rb_sv and Tc_pv at 400 eV": 0.776, "Rb_sv_GW and Tc_sv_GW at 900 eV": 0.559}}, {"distance_Å": 2.2, "all_electrons_eV": -0.668, "VASP_eV": {"Rb_pv and Tc at 400 eV": -0.331, "Rb_sv and Tc_pv at 400 eV": -0.499, "Rb_sv_GW and Tc_sv_GW at 900 eV": -0.596}}]}, "notes_on_the_results": {"doubts": ["r²SCAN's lowest free Tc atom has a hybrid of s and dz², where Hartree–Fock's and CCSD(T)'s is d⁵s². So their curves end in unlike atoms, and r²SCAN's last few eV are less sure, as are the formulas' errors against them.", "At 2.4, 2.6, 2.8 Å a coupled-cluster amplitude is over 0.25, so one determinant describes the pair poorly, and MP2 and CCSD(T) are less sure there.", "At 0.35 Å the outermost electron's level is bound by under 1 eV, if at all, so the basis may hold it too tightly."]}, "run_times": ["a free atom's levels in PySCF, in r²SCAN and then Hartree–Fock, to choose its frozen core, 2 runs (1 atoms): 5 to 6 s each on 16 vCPUs (AMD EPYC).", "all-electron runs of a free atom in PySCF: a search of its configurations in r²SCAN, and then LDA, PBE0, ωB97M-V, Hartree–Fock, MP2 and CCSD(T), 2 runs (1 atoms): 39 to 128 s each on 16 vCPUs (AMD EPYC).", "all-electron runs of the pair at each distance in PySCF: a search of its configurations in r²SCAN, and then LDA, PBE0, ωB97M-V, Hartree–Fock, MP2 and CCSD(T) (2 atoms): 8,535 s on 32 vCPUs (AMD EPYC).", "a search of the pair's configurations, in all-electron Hartree–Fock in PySCF (2 atoms): 4,791 s on 16 vCPUs (Intel Xeon).", "all-electron runs of a free atom in PySCF, from each high-spin filling of its s and d orbitals: r²SCAN, LDA, PBE0, ωB97M-V, Hartree–Fock, MP2 and CCSD(T) (1 atoms): 650 s on 16 vCPUs (Intel Xeon).", "all-electron runs of the pair in PySCF, in each method, from its free atoms' Hartree–Fock orbitals (2 atoms): 4,131 s on 16 vCPUs (AMD EPYC).", "all-electron r²SCAN single points without spin in PySCF, of the pair and its atoms (2 atoms): 214 s on 16 vCPUs (Intel Xeon)."]}